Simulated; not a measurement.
{"formula": "SrAgSbSe3", "space_group": "P2_1/m", "property": "band gap under pressure", "method": {"name": "r²SCAN+rVV10, from cells of slightly less and more volume with the shape and atoms relaxed, at 0 K", "program": "dft", "known_error": "In our tests of r²SCAN on nine mostly stiff crystals without moments, the gap's dE/d ln V was on average 1.0 eV from the measured one and its dE/dP 7 meV per GPa, though a soft crystal's error per GPa can be many times that."}, "notes": ["The slopes leave out spin–orbit coupling, which can change them.", "The remaining notes are on the crystal's structure and ground state.", "r²SCAN+rVV10 puts Cu's and Ag's filled d levels too high, so such a compound's gap is typically 0.6 to 1.1 eV too narrow, and can close."], "caution": "Some of these results are doubtful; see the notes after them.", "values": {"gap_slope_with_pressure_meV_per_GPa": null, "gap_slope_with_log_volume_eV": null, "least_direct_gap_slope_with_log_volume_eV": null, "hydrostatic_bulk_modulus_GPa": 40.9}, "structure": {"cell": {"a": 8.382, "b": 4.177, "c": 9.255, "beta": 104.38}, "sites": [["Ag", "2e", 0.0869, 0.25, 0.0869], ["Sr", "2e", 0.1999, 0.25, 0.7532], ["Sb", "2e", 0.6779, 0.25, 0.6513], ["Se", "2e", 0.0975, 0.25, 0.3834], ["Se", "2e", 0.5631, 0.25, 0.3448], ["Se", "2e", 0.7409, 0.25, 0.9867]], "relaxed_in": "r²SCAN+rVV10", "starting_structure": "a calculated one from the Alexandria database"}, "ground_state": {"method": "r²SCAN+rVV10", "program": "dft", "energy_above_hull_meV_per_atom": 56, "band_gap_eV": 0.9, "band_gap_with_spin_orbit_eV": 0.82, "magnetic_order": "none"}, "notes_on_the_results": {"notes": ["With 2% less and more volume (steps of 0.02 in ln V), and the shape and atoms relaxed, the pressure changes by +0.86 and −0.78 GPa, which is a bulk modulus of 40.9 GPa. Each 1% of volume changes a by 0.66%, b by 0.16% and c by 0.13%, and the angles too.", "The r²SCAN+rVV10 gap changes by +38 meV when squeezed and by −47 meV when stretched. Those make no single slope. The squeezed side alone gives a dE/d ln V of −1.88 eV and the stretched side −2.37, and neither counts as a result.", "The least direct gap changes by +54 meV when squeezed and by −68 meV when stretched. Those make no single slope. The squeezed side alone gives a dE/d ln V of −2.70 eV and the stretched side −3.39, and neither counts as a result."]}, "run_times": {"this_property": ["r²SCAN+rVV10 relaxation in a fixed cell, 9 runs (12 atoms, 140 k-points): from 23 s (3 steps) to 39 s (7 steps) on 16 vCPUs (AMD EPYC), summing to 4.3 min.", "r²SCAN+rVV10 single point with band energies, 3 runs (12 atoms): from 9 s (36 k-points, bands at 46 k-points) to 13 s (72 k-points, bands at 58 k-points) on 16 vCPUs (AMD EPYC), summing to 34 s.", "Together these used 78 vCPU-minutes."]}}